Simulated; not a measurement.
{"formula": "Lu3SbO7", "space_group": "P-1", "property": "electric field gradients and quadrupole couplings", "method": {"name": "r²SCAN", "program": "dft", "known_error": "In our tests on 74 crystals, 83 quadrupole couplings of various elements lay typically 10% from the measured ones, and within 25% four times in five, though small ones can be far off."}, "notes": ["The gradients are for atoms at rest. Vzz is the tensor's principal value of largest size. A coupling is the size of eQVzz/h, for the isotope's tabulated quadrupole moment Q (Stone, IAEA, INDC(NDS)-0833, 2021). A site's number counts its element's sites in the structure's order.", "Spin–orbit coupling is left out, which can move the gradients at and beside Lu and Sb. In our tests it moved some heavy elements' by next to nothing, and Bi's in Bi₂Se₃ by over half.", "The remaining notes are on the crystal's structure and ground state.", "The gap in r²SCAN is typically 20 to 30% too narrow, by our tests.", "With spin–orbit coupling a gap in r²SCAN is usually too narrow, so it needn't be nearer the real one than the gap without."], "caution": "Some of these results are doubtful; see the notes after them.", "values": {"sites": {"Lu1": {"Vzz_1e21_V_per_m2": 23.8, "asymmetry": 0.85, "isotope": "175Lu", "quadrupole_coupling_size_MHz": 2006, "highest_NQR_line_MHz": 397}, "Lu2": {"Vzz_1e21_V_per_m2": -13.7, "asymmetry": 0.99, "isotope": "175Lu", "quadrupole_coupling_size_MHz": 1153, "highest_NQR_line_MHz": 221}, "Lu3": {"Vzz_1e21_V_per_m2": -25.1, "asymmetry": 0.25, "isotope": "175Lu", "quadrupole_coupling_size_MHz": 2121, "highest_NQR_line_MHz": 452}, "Sb1": {"Vzz_1e21_V_per_m2": 13.0, "asymmetry": 0.48, "Vzz_axis": "along c", "isotope": "121Sb", "quadrupole_coupling_size_MHz": 171, "highest_NQR_line_MHz": 49.2}, "Sb2": {"Vzz_1e21_V_per_m2": -11.0, "asymmetry": 0.61, "Vzz_axis": "towards a neighbouring O", "isotope": "121Sb", "quadrupole_coupling_size_MHz": 144, "highest_NQR_line_MHz": 40.6}, "O1": {"Vzz_1e21_V_per_m2": 7.97, "asymmetry": 0.17, "isotope": "17O", "quadrupole_coupling_size_MHz": 4.93, "highest_NQR_line_MHz": 1.47}, "O2": {"Vzz_1e21_V_per_m2": 7.75, "asymmetry": 0.19, "isotope": "17O", "quadrupole_coupling_size_MHz": 4.8, "highest_NQR_line_MHz": 1.43}, "O3": {"Vzz_1e21_V_per_m2": 7.49, "asymmetry": 0.94, "isotope": "17O", "quadrupole_coupling_size_MHz": 4.64, "highest_NQR_line_MHz": 1.24}, "O4": {"Vzz_1e21_V_per_m2": 7.74, "asymmetry": 0.19, "isotope": "17O", "quadrupole_coupling_size_MHz": 4.79, "highest_NQR_line_MHz": 1.43}, "O5": {"Vzz_1e21_V_per_m2": 7.02, "asymmetry": 0.17, "isotope": "17O", "quadrupole_coupling_size_MHz": 4.34, "highest_NQR_line_MHz": 1.3}, "O6": {"Vzz_1e21_V_per_m2": -2.13, "asymmetry": 0.8, "isotope": "17O", "quadrupole_coupling_size_MHz": 1.32, "highest_NQR_line_MHz": 0.36}, "O7": {"Vzz_1e21_V_per_m2": -2.73, "asymmetry": 0.25, "isotope": "17O", "quadrupole_coupling_size_MHz": 1.69, "highest_NQR_line_MHz": 0.5}}}, "structure": {"cell": {"a": 6.273, "b": 6.332, "c": 7.398, "alpha": 73.26, "beta": 89.72, "gamma": 81.72}, "sites": [["Lu", "2i", 0.2652, 0.4672, 0.3885], ["Lu", "2i", 0.2661, 0.4627, 0.8841], ["Lu", "2i", 0.4592, 0.9944, 0.2509], ["Sb", "1a", 0, 0, 0], ["Sb", "1b", 0, 0, 0.5], ["O", "2i", 0.0705, 0.663, 0.6139], ["O", "2i", 0.0759, 0.6762, 0.043], ["O", "2i", 0.1038, 0.9299, 0.2682], ["O", "2i", 0.2919, 0.0651, 0.5178], ["O", "2i", 0.2934, 0.0692, 0.9508], ["O", "2i", 0.4436, 0.3494, 0.1663], ["O", "2i", 0.457, 0.3605, 0.6574]], "relaxed_in": "r²SCAN", "starting_structure": "a guess, made by putting other elements into another crystal's structure, and relaxing or resizing it with learned potentials"}, "ground_state": {"method": "r²SCAN", "program": "dft", "energy_above_hull_meV_per_atom": 0, "magnetic_order": "none"}, "notes_on_the_results": {"notes": ["By Löwdin's projections, Sb1's p orbital along the axis of Vzz holds 0.58 electrons, and the two across it 0.59 each on average; Sb2's p orbital along the axis of Vzz holds 0.59 electrons, and the two across it 0.58 each on average. These counts move charge from anions to cations, so they compare only between sites with like neighbours, and to about 0.03 electron. In our tests an imbalance of under 0.2 electron followed the gradient poorly.", "Where the asymmetry is near 1, Vzz's sign and axis say little.", "The remaining notes are on the crystal's structure and ground state.", "The ground state's band edges weren't searched for again with spin–orbit coupling, so its gap with that may be too wide."]}, "run_times": {"this_property": ["r²SCAN single point with electric field gradients (22 atoms, 144 k-points): 35 s on 16 vCPUs (Intel Xeon).", "r²SCAN single point (22 atoms, 144 k-points): 48 s on 16 vCPUs (Intel Xeon).", "Together these used 22 vCPU-minutes."]}}